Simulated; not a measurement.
{"formula": "CuAs2O4", "space_group": "P4_2/mbc", "property": "the optical frequencies, with the atoms that move in each", "method": {"name": "lattice dynamics at Γ, starting from the crystal as relaxed in PBE", "program": "our DFT code", "run_in": "PBE", "as_run": ["Our DFT code calculated the vibrations at Γ by perturbation theory in PBE, for the relaxed crystal, in its magnetic order and averaged over that order's domains."], "in_general": "The harmonic frequencies at the zone centre of the primitive cell are calculated in the ground state's own method and magnetic order, for a metal or an insulator. They leave out the longitudinal shift, anharmonicity and the rest of the zone, so they can't show that a crystal is stable. Against 15 or more crystals' measurements, r²SCAN's and HSE06's highest frequency was typically 2 or 3% off, more if soft. Our DFT code gives the force constants, or VASP the forces on displaced atoms, from which our own scripts take them. The scripts impose the crystal's symmetry and the acoustic sum rule, and find the modes."}, "notes": ["Our DFT code calculated the vibrations at Γ by perturbation theory in PBE, for the relaxed crystal, in its magnetic order and averaged over that order's domains."], "caution": "Some of these results are doubtful; see the notes after them.", "values": {"lowest_optical_vibration_at_Γ_in_cm⁻¹": 16, "highest_vibration_at_Γ_without_the_longitudinal_shift_in_cm⁻¹": 734}, "structure": {"cell": {"a": 9.164, "c": 5.645}, "sites": [["Cu", "4d", 0, 0.5, 0.25], ["As", "8h", 0.1537, 0.2156, 0], ["O", "8g", 0.2168, 0.7168, 0.25], ["O", "8h", 0.1131, 0.4081, 0]], "relaxed_in": "PBE", "starting_structure": "a measured one from the Crystallography Open Database"}, "notes_on_the_results": {"notes": ["Optical vibrations at Γ in cm⁻¹, each with the element that has the largest share of its kinetic energy: 16 (72% As), 29 (75% O), 29 (×2, 57% As), 41 (×2, 54% Cu), 42 (73% As), 43 (65% As), 48 (×2, 65% As), 55 (68% O), 96 (62% As), 97 (×2, 50% Cu), 101 (×2, 55% O), 108 (×2, 58% O), 113 (67% As), 113 (65% As), 118 (69% As), 148 (45% O), 153 (48% O), 164 (55% As), 164 (×2, 61% As), 171 (×2, 59% Cu), 176 (60% As), 199 (51% O), 206 (51% O), 228 (68% As), 229 (×2, 34% As), 236 (73% As), 245 (×2, 67% O), 251 (×2, 50% As), 275 (64% O), 291 (60% O), 341 (×2, 83% O), 344 (54% O), 357 (57% O), 379 (×2, 39% O), 387 (×2, 99% O), 392 (42% Cu), 400 (44% O), 410 (68% O), 418 (×2, 70% O), 425 (74% O), 438 (85% O), 440 (×2, 85% O), 440 (85% O), 461 (79% O), 466 (×2, 75% O), 492 (79% O), 502 (75% O), 503 (75% O), 524 (99% O), 530 (100% O), 538 (×2, 92% O), 539 (×2, 88% O), 582 (90% O), 591 (91% O), 653 (×2, 88% O), 707 (×2, 90% O), 708 (91% O), 714 (91% O), 725 (90% O), 734 (90% O). In a polar crystal these are the transverse frequencies.", "The lowest frequency is too near zero to tell whether the crystal would distort, since for such a vibration a real one under 20 cm⁻¹ can't be told from an imaginary one.", "Each element's frequency in cm⁻¹, if one of its atoms moved in every primitive cell, all in step, with the other atoms held, as a root mean square over sites and directions: Cu 240, As 264 and O 439. The root mean square of all the frequencies at Γ, with the three acoustic ones as zero, is 372 cm⁻¹."], "on_the_method": {"caveats": ["The lowest frequency is too near zero to tell whether the crystal would distort, since for such a vibration a real one under 20 cm⁻¹ can't be told from an imaginary one."]}}, "run_times": {"this_calculation": ["Our DFT code, PBE DFPT Γ-point phonons with their ground state (56 atoms, 36 k-points, spin-polarised): 4.3 h on 16 vCPUs (AMD EPYC)."]}}